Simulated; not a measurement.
{"formula": "Ti4SnSb2", "space_group": "I-42d", "property": "electric field gradients and quadrupole couplings", "method": {"name": "r²SCAN", "program": "dft", "known_error": "In our tests on 74 crystals, none a known magnet or with a U, 83 quadrupole couplings lay typically 10% from the measured ones, but small ones can be far off, and in four salts with nearly degenerate d orbitals Fe's Mössbauer splittings were mostly 1.6 to 3 times too large."}, "notes": ["The gradients are for atoms at rest. Vzz is the tensor's principal value of largest size. A coupling is the size of eQVzz/h, for the isotope's tabulated quadrupole moment Q (Stone, IAEA, INDC(NDS)-0833, 2021).", "Spin–orbit coupling is left out, which can move the gradients at and beside Sn and Sb. In our tests it moved some heavy elements' by next to nothing, and Bi's in Bi₂Se₃ by over half.", "The gradients are those of the magnetic state, whose order, uneven filling of the orbitals or slight distortion can give a site a gradient or an asymmetry that the structure's symmetry forbids. Where it makes a site's atoms differ, the largest is given. An NQR line leaves out the hyperfine field of that order, which would split it."], "caution": "Some of these results are doubtful; see the notes after them.", "values": {"sites": {"Ti": {"Vzz_1e21_V_per_m2": 1.69, "asymmetry": 0.49, "isotope": "49Ti", "quadrupole_coupling_size_MHz": 10.1, "highest_NQR_line_MHz": 2.11}, "Sn": {"Vzz_1e21_V_per_m2": 0.29, "asymmetry": 0.0}, "Sb": {"Vzz_1e21_V_per_m2": 3.33, "asymmetry": 0.86, "Vzz_axis": "at right angles to c", "isotope": "121Sb", "quadrupole_coupling_size_MHz": 43.8, "highest_NQR_line_MHz": 11.8}}}, "structure": {"cell": {"a": 8.211, "c": 8.195}, "sites": [["Ti", "16e", 0.0812, 0.1674, 0.2963], ["Sn", "4a", 0, 0, 0], ["Sb", "8d", 0.3723, 0.25, 0.125]], "relaxed_in": "r²SCAN", "starting_structure": "a calculated one from the Alexandria database"}, "ground_state": {"method": "r²SCAN", "program": "dft", "energy_above_hull_meV_per_atom": 44, "magnetic_order": "antiferromagnetic", "kind_of_order_is_decided_in_this_method": false}, "notes_on_the_results": {"notes": ["By Löwdin's projections, Sb's p orbital along the axis of Vzz holds 1.27 electrons, and the two across it 1.29 each on average. These counts move charge from anions to cations, so they compare only between sites with like neighbours, and to about 0.03 electron. In our tests an imbalance of under 0.2 electron followed the gradient poorly.", "At Ti and Sn, a coarser mesh of k-points may change the gradient by up to a quarter, or by 0.04 × 10²¹ V/m² where it is small.", "Where the asymmetry is near 1, Vzz's sign and axis say little.", "The remaining notes are on the crystal's structure and ground state.", "The magnetic order is undecided, since the lowest states are too close to rank with confidence. Only some starts reach its moments, and DFT often gives such a metal moments that the real one lacks, so this one's may not be real."]}, "run_times": {"this_property": ["r²SCAN single point with electric field gradients, 2 runs (14 atoms, spin-polarised): 61 s (7×7×7 k-mesh) and 2.1 min (9×9×9 k-mesh) on 16 vCPUs (AMD EPYC).", "r²SCAN single point (14 atoms, 7×7×7 k-mesh, spin-polarised): 73 s on 16 vCPUs (AMD EPYC).", "Together these used 70 vCPU-minutes."]}}